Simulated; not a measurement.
{"formula": "Na3ThBr7", "space_group": "Cm", "property": "band gap", "method": {"name": "HSE06, without phonons or spin–orbit coupling, but for the values that name the coupling", "program": "dft"}, "notes": ["The change that spin–orbit coupling makes to the gap is from HSE06 made self-consistent with it.", "Coordinates of k are in the reciprocal axes of the conventional cell."], "structure": {"cell": {"a": 12.18, "b": 8.691, "c": 7.85, "beta": 118.16}, "sites": [["Na", "2a", 0, 0, 0], ["Na", "4b", 0.0196, 0.2814, 0.4563], ["Th", "2a", 0.6192, 0, 0.0397], ["Br", "2a", 0.4168, 0, 0.1426], ["Br", "2a", 0.7043, 0, 0.7455], ["Br", "2a", 0.8989, 0, 0.2672], ["Br", "4b", 0.1828, 0.2274, 0.2807], ["Br", "4b", 0.4576, 0.2274, 0.765]], "relaxed_in": "r²SCAN+rVV10", "starting_structure": "a calculated one from the Alexandria database"}, "values": {"band_gap_eV": 4.91, "gap_type": "direct", "valence_top_at": "Γ", "conduction_bottom_at": "Γ", "least_direct_gap_eV": 4.91, "band_gap_with_spin_orbit_eV": 4.83, "least_direct_gap_with_spin_orbit_eV": 4.83}, "ground_state": {"method": "r²SCAN+rVV10", "program": "dft", "energy_above_hull_meV_per_atom": 57, "band_gap_eV": 3.95, "band_gap_with_spin_orbit_eV": 3.8, "magnetic_order": "none"}, "notes_on_the_results": {"notes": ["The valence bands are as high at the zone-boundary point k = (0, 0, 0.5), to within 0.01 eV."], "on_the_method": {"known_error": "In our tests on ten ionic halides to which it gave 4 to 6 eV, HSE06 was 1.1 to 2.6 eV narrower than the measured band gap."}}, "run_times": {"this_property": ["HSE06 single point with band energies, 2 runs (11 atoms): 14 s (12 k-points, bands at 3 k-points) and 28 s (18 k-points, bands at 5 k-points) on 16 vCPUs (Intel Xeon).", "HSE06+SOC single point with band energies (11 atoms, 12 k-points, bands at 3 k-points): 87 s on 16 vCPUs (Intel Xeon).", "Together these used 34 vCPU-minutes."]}}